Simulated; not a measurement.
{"formula": "LaScO3", "space_group": "Pnma", "property": "the gap in a hybrid that is tuned to an exact condition in this crystal", "method": {"name": "an optimally tuned hybrid, starting from the crystal as relaxed in r²SCAN", "program": "Our DFT code; Quantum ESPRESSO 7.5 and the patched development version 8.0dev_s227 for the tuning; Wannier90 4.0.3", "run_in": "an optimally tuned hybrid with spin–orbit coupling", "in_general": "It is a PBE-based variant of Wing et al.'s hybrid (arXiv:2012.03278). Exact exchange has a share 1/ε∞ at long range. At short range it is tuned until removing an electron from a valence Wannier function costs its level's depth. Elements beyond Ni bring spin–orbit coupling. On 16 simple solids' measured cells, ours missed measured gaps by 0.13 eV on average, 0.4 at worst, allowing for omitted zero-point motion. Quantum ESPRESSO gives the energies, Wannier90 the function, pydefect the images' term and our DFT code the bands. Our own scripts find the share and the function's level and spread, and take spin–orbit coupling and off-mesh edges from a simpler hybrid.", "caveats": ["With r²SCAN's permittivity in place of a hybrid's, this version's gaps lay 0.1 eV under the published method's on average in 16 solids, and 0.3 eV under at most."]}, "notes": ["The crystal as relaxed in r²SCAN was calculated, with no atom moved, in a hybrid based on PBE whose share of exact exchange changes smoothly with the distance between electrons, from one value to another, and is half-way at 1.3 Å. That distance, set by a range parameter of 0.2 per bohr, is held fixed. Quantum ESPRESSO and Wannier90 tuned the share, and our DFT code gave the bands.", "The share at short range was tuned on a Wannier function of the topmost isolated valence bands (9 per formula unit), the one whose mean level was highest in a first trial. Its centre is at O, and its spread is 1.44 Å².", "None of the solids behind this hybrid's stated error has an element beyond Ba, so its error here may be larger.", "This is the gap of a rigid lattice. Zero-point motion narrows MgO's by 0.5 eV and LiF's by 1.2 (Miglio et al., arXiv:2011.12765; Engel et al., arXiv:2205.04265)."], "structure": {"cell": {"a": 5.796, "b": 8.097, "c": 5.678}, "sites": [["La", "4c", 0.0438, 0.25, 0.4891], ["Sc", "4a", 0, 0, 0], ["O", "4c", 0.4679, 0.25, 0.598], ["O", "8d", 0.2042, 0.5522, 0.7043]], "relaxed_in": "r²SCAN", "starting_structure": "a measured one from the Crystallography Open Database"}, "values": {"band_gap_by_the_optimally_tuned_hybrid_in_eV": 6.38, "excess_of_the_least_direct_gap_over_the_band_gap_by_the_optimally_tuned_hybrid_in_eV": 0, "tuned_share_of_exact_exchange_at_short_range_in_%": 24.4, "spread_of_the_Wannier_function_that_it's_tuned_on_in_Å²": 1.44}, "notes_on_the_results": {"notes": ["At long range the share is 21.6%, the inverse of the electronic permittivity, which by perturbation theory in r²SCAN is 4.63, the mean of the principal values 4.54, 4.63 and 4.71.", "In exact theory, taking an electron out of the highest filled level costs just that level's depth. A solid's bands are too spread out to show whether a hybrid obeys this, so it is asked of the function. In a cell of 40 atoms, with 0.55 eV added for the hole's periodic images, taking the electron out cost 0.05 eV more than the depth at a share of 23%, and 0.18 eV less than the depth at a share of 29%. A straight line through those gives the tuned share, 24.4%. An error of a tenth in the images' term would move that by 1.4 points.", "Band gap in the tuned hybrid, with spin–orbit coupling: 6.38 eV, direct, at Γ. Without the coupling the band gap is 6.41 eV."]}, "run_times": {"this_calculation": ["Our DFT code, r²SCAN DFPT permittivity and Born charges with their ground state (20 atoms, 36 k-points, further k-points of its own for the field's response): 14 s on 16 vCPUs (AMD EPYC).", "pydefect, image-charge correction: 2 s on 4 vCPUs (AMD EPYC).", "Our DFT code, PBE-based global hybrid single point with band energies (20 atoms, 24 k-points, bands at 6 k-points): 4.2 min on 16 vCPUs (Intel Xeon).", "Our DFT code, range-separated hybrid single point (20 atoms, 24 k-points): 62 s on 16 vCPUs (AMD EPYC).", "Our DFT code, r²SCAN+SOC single point with band energies (20 atoms, 24 k-points, with a search for the band edges over many further k-points): 14 s on 16 vCPUs (AMD EPYC).", "Our DFT code, PBE-based global hybrid+SOC single point (20 atoms, 24 k-points): 14 min on 16 vCPUs (AMD EPYC)."]}}